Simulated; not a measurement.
{"formula": "Pb2IrF8", "space_group": "C2/m", "property": "refractive index and optical absorption", "method": {"name": "r²SCAN by independent particles, moved to HSE06's gap, without excitons, local fields, phonons or spin–orbit coupling", "program": "dft", "known_error": "We have no test on magnets, and in our tests on 54 other crystals with direct gaps over 1.2 eV, it missed the refractive index measured below the gap by 3% on average."}, "notes": ["Spin–orbit coupling, which is left out, may change the gap and this spectrum.", "The onsets share the error of HSE06's gap. In our one test on a magnet of a 4d or 5d metal HSE06's gap was about 2 eV wider than the measured one, and in 44 magnetic insulators of 3d metals it missed by 0.7 eV on average.", "Coordinates of k are in the reciprocal axes of the conventional cell.", "The remaining notes are on the crystal's structure and ground state.", "The magnetic orders were compared without spin–orbit coupling, which is strong on Ir, and can change which is lowest.", "r²SCAN can choose the wrong magnetic order, or give one to a crystal that really has none."], "caution": "Some of these results are doubtful; see the notes after them.", "structure": {"cell": {"a": 10.451, "b": 7.632, "c": 4.764, "beta": 109.14}, "sites": [["Pb", "4i", 0.3436, 0, 0.6529], ["Ir", "2a", 0, 0, 0], ["F", "4i", 0.1176, 0, 0.766], ["F", "4i", 0.4183, 0, 0.1888], ["F", "8j", 0.12, 0.1788, 0.2489]], "relaxed_in": "r²SCAN", "starting_structure": "a guess, made by putting other elements into another crystal's structure, and relaxing or resizing it with learned potentials"}, "values": {"refractive_index_at_long_wavelengths": 1.75, "electronic_permittivity": 3.06, "refractive_index_at_589_nm": 1.71, "refractive_index_at_589_nm_by_polarisation": {"along b": 1.68, "perpendicular to the bc plane": 1.69, "along c": 1.77}, "birefringence_at_long_wavelengths": 0.068, "birefringence_at_589_nm": 0.094, "abbe_number": null, "onset_of_direct_absorption_at_1_per_μm_eV": 1.99, "onset_above_band_gap_eV": 0.02, "onset_of_direct_absorption_at_10_per_μm_eV": 5.27, "direct_absorption_at_589_nm_per_μm": 2.5, "efficiency_of_an_ideal_solar_cell_0.5_μm_thick_by_direct_absorption_percent": 8.7}, "ground_state": {"method": "r²SCAN", "program": "dft", "energy_above_hull_meV_per_atom": 3, "magnetic_order": "ferromagnetic", "kind_of_order_is_decided_in_this_method": false}, "notes_on_the_results": {"notes": ["Every transition is moved up by 1.44 eV, which makes the least direct gap 1.97 eV, as in HSE06. That is also its band gap.", "The transition across r²SCAN's least direct gap, at a point near k = (0.65, 0, 0), is forbidden or nearly so: its Kane energy 2|p|²/m is under 0.01 eV. No transition at that point up to 3.0 eV higher has a mean Kane energy of 1 eV.", "Some polarisation reaches 1 per μm at 1.98 eV, but from 2.38 to 3.50 eV none does, and only at 4.85 eV do they all. The first polarisation lies at 17° from a and the last at 37° from c, 90° apart. In between, the strongest absorption falls back to 0.00 per μm, at 2.61 eV.", "Up to 9 eV, the mean ε₂, smoothed by 0.1 eV, has peaks of 1.2 at 5.4 eV and 2.4 at 6.6 eV.", "Light of 589 nm lies above the direct gap, so the index there is the real part of a complex one, which we haven't tested and which can change fast with the wavelength. The mean index doesn't rise from 656 nm to 486, where it is 1.81 and 1.77, so it has no Abbe number.", "Sunlight (AM1.5G) offers 15.2 mA/cm² above the band gap of 1.97 eV, of which a film 500 nm thick on a mirror, with no reflection at its front, absorbs 5.7. With only the radiative loss of a perfect absorber with that gap, a film's efficiency would be 8.7%. That is as uncertain as the absorption near the edge.", "The shift exceeds the gap that it corrects, so the strength of the absorption near the edge is uncertain. Where that absorption is strong, the index is uncertain too, even at long wavelengths. In a magnet one shift for all transitions is crude, and those within an ion's own shell, which colour many such crystals, are missing. With Pb, spin–orbit coupling could lower the edge by anything from almost nothing to about 1.2 eV, and no value from this spectrum is corrected for that. If p, d or f levels of Pb and Ir form a band edge, spin–orbit coupling mixes them, which can brighten a weak or forbidden transition, though not one that parity forbids, and can shrink the spread between polarisations.", "A weaker band lies below the main absorption, and the onset at 1 per μm may be either's.", "The remaining notes are on the crystal's structure and ground state.", "Learned potentials relaxed some other structures of this formula and put them higher, and DFT didn't calculate them, so one may still be lower.", "The magnetic order is undecided, since the lowest states are too close to rank with confidence.", "Without a U, the gap in r²SCAN of a compound with moments on an open d shell can be several times too narrow."]}, "run_times": {"this_property": ["HSE06 single point with band energies (11 atoms, 36 k-points, bands at 6 k-points, spin-polarised): 33 s on 16 vCPUs (AMD EPYC).", "r²SCAN single point with independent-particle optics (11 atoms, 256 k-points, 128-point k-mesh for the optics, 94 bands, k·p interpolation between the k-points, spin-polarised): 34 s on 16 vCPUs (Intel Xeon).", "r²SCAN single point with independent-particle optics (11 atoms, 256 k-points, 1 k-point for the optics, 21 empty bands, spin-polarised): 35 s on 16 vCPUs (AMD EPYC).", "Together these used 27 vCPU-minutes."]}}